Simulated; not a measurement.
{"formula": "V6MnRh", "space_group": "Amm2", "property": "magnetic ground state among collinear orders", "method": {"name": "r²SCAN", "program": "dft", "known_error": "On metals of V to Ni other than oxides and halides in our tests, it told rightly whether a magnet has a net moment or is an antiferromagnet in 82 of 96, made strong magnets' net moments 14% too large on average, and gave moments to 13 of 22 that have no magnetic order. Its competing phases and elements may have used any of our builds. Put on one zero, their energies agreed within 0.13 meV per atom in nine of ten, but about one magnetic run in fifty ended in another state."}, "notes": ["The moments are spins alone, and a site's is that within a sphere whose radius is about 0.4 of its atom's shortest bond.", "A label such as V1 counts that element's sites, in the structure's order.", "The polarisation is averaged over about 0.1 eV.", "Moments that are too large can reverse the polarisation's sign, as they do in iron.", "In our tests r²SCAN made most magnetic metals' net moments too large, a few by over half. A weak moment can be several times too large, and even a large one may not be real."], "caution": "Some of these results are doubtful; see the notes after them.", "structure": {"cell": {"a": 4.161, "b": 5.935, "c": 8.363}, "sites": [["V", "2a", 0, 0, 0], ["V", "2b", 0.5, 0, 0.2467], ["V", "4d", 0, 0.2421, 0.2474], ["V", "4e", 0.5, 0.2476, 0.4977], ["Mn", "2a", 0, 0, 0.4954], ["Rh", "2b", 0.5, 0, 0.747]], "relaxed_in": "r²SCAN", "starting_structure": "a calculated one from the Alexandria database"}, "values": {"magnetic_order": "ferrimagnetic", "kind_of_order_is_decided_in_this_method": true, "net_moment_μB_per_formula_unit": 0.22, "magnetisation_T": 0.024, "site_moments_μB": {"V1": 0.45, "V2": 0.41, "V3": -0.47, "V4": -0.49, "Mn": 1.37, "Rh": 0.1}, "spin_polarisation_at_fermi_level_percent": 6, "list_of_orders": [{"order": "the ground state's order (spins opposed in all of the Mn–V4 pairs at 2.55 Å and none of the V4–V4 pairs at 4.18 Å)", "energy_meV_per_magnetic_atom": 0}, {"order": "spins opposed in all of the Mn–V4 pairs at 2.55 Å and all of the V4–V4 pairs at 4.18 Å (0.4 μB on V and 0.8 μB on Mn)", "energy_meV_per_magnetic_atom": 18.3}, {"order": "no moments", "energy_meV_per_magnetic_atom": 20}]}, "ground_state": {"method": "r²SCAN", "program": "dft", "energy_above_hull_meV_per_atom": 49}, "notes_on_the_results": {"notes": ["By their coarse meshes of k-points, the list's energies can be several meV off.", "No state is clearly lower than this one, of those found from 61 collinear starts. The list's distances and energies, per Mn, are from rougher runs with fewer k-points, on the structure relaxed from parallel spins. Some spins of a parallel start turned over by themselves, so there is no relaxed parallel state to compare with."]}}